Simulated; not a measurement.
{"material": "ZrO2 with Gd on 6.25% of the cation sites, Sc on 6.25% of the cation sites and compensating vacancies on 3.12% of the O sites, stress-free", "series": ["ZrO2 with 2 X on cation sites, 2 Sc on cation sites and 2 anion vacancies, in a cell of 32 formula units, stress-free: the element X changes", "Fluorite oxides with 2 Gd on cation sites, 2 Sc on cation sites and 2 anion vacancies, in a cell of 32 formula units, stress-free: the host changes", "ZrO2 with n Gd on cation sites, n Sc on cation sites and n anion vacancies, in a cell of 32 formula units, stress-free: the number n changes"], "method": "Plane-wave PAW DFT in our DFT code, with static nuclei, in a neutral periodic cell of 32 formula units, Zr28Gd2Sc2O62. Structures were searched with the learned potential PET-MAD, which also proposed the steps, and relaxed on r²SCAN+rVV10's forces at the k-point (¼, ¼, ¼). Values in r²SCAN, PBEsol and LDA are each relaxed again in that functional, on its own lattice, and HSE06's are single points on the r²SCAN+rVV10 structures. Energies, gaps and charges are taken on four k-points that include Γ, after a search for lower electronic states, which also tries spin in the main method, and in the others if the gap is narrow. A gap is between the last filled and the first empty level there, a defect's included. The smooth cutoff is centred at 570 eV, or 510 eV in HSE06. The cell's edges are free and its angles held, but for the monoclinic phase's own. The polar phase's long axis is a, its polar and spacer layers alternate along b, and its polar axis is c. Space groups are those of the pure oxides. Each phase was tested for a plateau by relaxing its atoms further, towards 0.001 eV/Å, and then its cell if they moved, and any fall of over 0.5 meV per formula unit was kept. The cations are in one fixed quasi-random arrangement. The 4f shell of Gd is held in the core. Coordinations are Hoppe's effective ones, with their weighted bond lengths. PET-MAD tried each compensating vacancy or guest anion on each site in turn, separately in each stress-free phase. With several such vacancies that reaches only a few of their arrangements, so a phase's lowest one may lie several to tens of meV per formula unit under the one that is given. The search for the tetragonal phase leans against forms in which Hf and Zr lose their eighth bond, and of two searches for a sevenfold phase, one that keeps it whole is preferred to one that half collapses. Two cells' levels are lined up by the mean electrostatic potential at their O atoms. There is no vibrational, surface or interface energy.", "known_errors": ["The checks against measurements give mean differences, for r²SCAN+rVV10 unless another method is named. Our marks were set beforehand. A value's is in brackets, and changes between compositions or stresses have to be within 50% of their size, with 80% going the right way.", "The polar phase's lattice constants, against measured ones of HfO2 with Ce, Y or Zr and of ZrO2: 0.6% off on 16 values (mark 1%). This met our marks.", "The HSE06 gap, against a film of Hf0.5Zr0.5O2: 6% too high on 1 value (mark 10%). This met our marks.", "The tetragonal phase's energy over the monoclinic's at 0 K, against the heats of that change in hot HfO2 and ZrO2: 28% too high on 2 values (mark 30%); the change is 98% off. This missed our marks.", "Whether the dopants with which one lab found a high remanent polarisation (Y, La, Sr, Ba, Nd, Sm and Er) favour polar over monoclinic HfO2, at 6.25%, more than those with a low one (Al, Ga, In, Mg, Co and Ni): 42 of 42 pairs go the right way. This met our marks. The order within either group wasn't tested.", "Which way HfO2's phases move with more Y, Sr, Ba, Mg or Ce, against experiment: 5 of 6 go the right way. This met our marks. The wrong one is Mg's.", "Other dopants weren't checked, nor the effects of vacancies or strain.", "VASP's r²SCAN+rVV10 differs by 6% on 23 energies (of 36 meV per formula unit on average).", "In undoped crystals, on 33 energies (of 47 meV per formula unit on average), the differences from the RPA are 6% for r²SCAN+rVV10, 33% for r²SCAN, 13% for PBEsol, 35% for LDA and 50% for HSE06.", "A doped cell's stress-free phases are searched twice, the second time harder. So a lower form may remain.", "Another quasi-random arrangement of the dopants changed 84 energies between phases by 24% on average, and 28 meV per formula unit at most."], "doubts": ["Some of these results are doubtful; see the notes after them."], "energy_over_the_polar_phase_meV_per_formula_unit": {"monoclinic (P2₁/c)": {"r²SCAN+rVV10": -23.0, "r²SCAN": -38.0, "PBEsol": -39.5, "LDA": -25.7, "HSE06": -51.4, "methods_agree_on_the_sign": "yes"}, "antipolar orthorhombic (Pbca)": {"r²SCAN+rVV10": -6.7, "r²SCAN": -3.5, "PBEsol": -4.0, "LDA": -5.3, "HSE06": -1.3, "methods_agree_on_the_sign": "too close to tell"}, "tetragonal (P4₂/nmc)": {"r²SCAN+rVV10": -22.4, "r²SCAN": -14.7, "PBEsol": -21.6, "LDA": -41.2, "HSE06": -14.5, "methods_agree_on_the_sign": "yes"}}, "lowest_of_these": {"r²SCAN+rVV10": "monoclinic or tetragonal (within 2 meV)", "r²SCAN": "monoclinic", "PBEsol": "monoclinic", "LDA": "tetragonal", "HSE06": "monoclinic"}, "r²SCAN+rVV10_over_the_polar_phase_in_two_other_quasi_random_arrangements_searched_once_meV_per_formula_unit": [{"monoclinic": -28.4, "antipolar": -20.5, "tetragonal": -36.7}, {"monoclinic": -22.4, "antipolar": -0.5, "tetragonal": -19.6}], "changes": {"from": "ZrO2, stress-free", "the monoclinic (P2₁/c) phase's energy over the polar phase's, in meV per formula unit": {"r²SCAN+rVV10": 11.2, "r²SCAN": 12.4, "PBEsol": 13.2, "LDA": 13.8, "HSE06": 11.3, "methods_agree_on_the_sign": "yes"}, "the antipolar orthorhombic (Pbca) phase's energy over the polar phase's, in meV per formula unit": {"r²SCAN+rVV10": 7.1, "r²SCAN": 6.5, "PBEsol": 7.2, "LDA": 7.9, "HSE06": 6.1, "methods_agree_on_the_sign": "yes"}, "the tetragonal (P4₂/nmc) phase's energy over the polar phase's, in meV per formula unit": {"r²SCAN+rVV10": -49.2, "r²SCAN": -45.1, "PBEsol": -47.6, "LDA": -51.3, "HSE06": -46.2, "methods_agree_on_the_sign": "yes"}, "the polar phase's gap, in eV": {"r²SCAN+rVV10": -0.48, "r²SCAN": -0.42, "PBEsol": -0.36, "LDA": -0.4, "HSE06": -0.48, "methods_agree_on_the_sign": "yes"}, "the polar phase's last filled and first empty levels, in eV": {"HSE06": [0.05, -0.43]}}, "phases": {"polar orthorhombic (Pca2₁)": {"search": "PET-MAD relaxed 187 starts, of which 177 kept this phase, and r²SCAN+rVV10 refined 18.", "r²SCAN+rVV10": {"a_b_c_A": [5.269, 5.078, 5.127], "volume_per_cation_site_A3": 34.29, "by_element": {"Gd": {"coordination": 6.7, "bond_A": 2.315, "bader_charge_e": 2.2}, "Zr": {"coordination": 6.5, "bond_A": 2.14, "bader_charge_e": 2.68}, "Sc": {"coordination": 6.1, "bond_A": 2.125, "bader_charge_e": 2.12}, "O": {"coordination": 3.4, "bond_A": 2.145, "bader_charge_e": -1.35}}, "mean_anion_shifts_from_fluorite_A": {"tetragonal_along_a": 0.319, "polar_along_c": 0.242, "antipolar_along_c": 0.237}, "rms_shift_from_the_pure_phase_A": 0.16}, "r²SCAN": {"a_b_c_A": [5.285, 5.09, 5.139]}, "PBEsol": {"a_b_c_A": [5.254, 5.067, 5.113]}, "LDA": {"a_b_c_A": [5.206, 5.033, 5.075]}, "gap_eV": {"r²SCAN+rVV10": 3.92, "r²SCAN": 3.98, "PBEsol": 3.51, "LDA": 3.5, "HSE06": 5.04}, "lowest_sites_found": [{"what": "anion vacancy", "bonded_sites": ["Gd", "Zr", "Zr"], "nearest_dopant_A": 2.0, "nearest_vacancy_A": 5.8}, {"what": "anion vacancy", "bonded_sites": ["Sc", "Zr", "Zr"], "nearest_dopant_A": 2.1, "nearest_vacancy_A": 5.8}]}, "monoclinic (P2₁/c)": {"search": "PET-MAD relaxed 171 starts, of which 171 kept this phase, and r²SCAN+rVV10 refined 18.", "r²SCAN+rVV10": {"a_b_c_A": [5.319, 5.171, 5.212], "angles_deg": [90.0, 90.0, 98.7], "volume_per_cation_site_A3": 35.43, "by_element": {"Gd": {"coordination": 6.7, "bond_A": 2.307, "bader_charge_e": 2.21}, "Zr": {"coordination": 6.6, "bond_A": 2.137, "bader_charge_e": 2.68}, "Sc": {"coordination": 5.8, "bond_A": 2.11, "bader_charge_e": 2.11}, "O": {"coordination": 3.4, "bond_A": 2.143, "bader_charge_e": -1.35}}}, "r²SCAN": {"a_b_c_A": [5.339, 5.189, 5.222], "angles_deg": [90.0, 90.0, 99.0]}, "PBEsol": {"a_b_c_A": [5.312, 5.168, 5.203], "angles_deg": [90.0, 90.0, 99.3]}, "LDA": {"a_b_c_A": [5.265, 5.127, 5.164], "angles_deg": [90.0, 90.0, 99.2]}, "gap_eV": {"r²SCAN+rVV10": 4.13, "r²SCAN": 4.16, "PBEsol": 3.68, "LDA": 3.65, "HSE06": 5.26}, "last_filled_and_first_empty_levels'_shifts_from_the_polar_phase_eV": {"HSE06": [-0.08, 0.14]}, "lowest_sites_found": [{"what": "anion vacancy", "bonded_sites": ["Sc", "Zr", "Zr"], "nearest_dopant_A": 2.1, "nearest_vacancy_A": 8.6}, {"what": "anion vacancy", "bonded_sites": ["Sc", "Zr", "Zr"], "nearest_dopant_A": 2.1, "nearest_vacancy_A": 8.6}]}, "antipolar orthorhombic (Pbca)": {"search": "PET-MAD relaxed 171 starts, of which 171 kept this phase, and r²SCAN+rVV10 refined 18.", "r²SCAN+rVV10": {"a_b_c_A": [5.247, 5.076, 5.117], "volume_per_cation_site_A3": 34.07, "by_element": {"Gd": {"coordination": 6.9, "bond_A": 2.323, "bader_charge_e": 2.21}, "Zr": {"coordination": 6.6, "bond_A": 2.142, "bader_charge_e": 2.68}, "Sc": {"coordination": 6.3, "bond_A": 2.142, "bader_charge_e": 2.12}, "O": {"coordination": 3.4, "bond_A": 2.148, "bader_charge_e": -1.35}}}, "r²SCAN": {"a_b_c_A": [5.258, 5.089, 5.13]}, "PBEsol": {"a_b_c_A": [5.233, 5.065, 5.104]}, "LDA": {"a_b_c_A": [5.191, 5.03, 5.063]}, "gap_eV": {"r²SCAN+rVV10": 4.03, "r²SCAN": 4.06, "PBEsol": 3.57, "LDA": 3.56, "HSE06": 5.14}, "last_filled_and_first_empty_levels'_shifts_from_the_polar_phase_eV": {"HSE06": [-0.1, 0.0]}, "lowest_sites_found": [{"what": "anion vacancy", "bonded_sites": ["Sc", "Zr", "Zr"], "nearest_dopant_A": 2.2, "nearest_vacancy_A": 3.0}, {"what": "anion vacancy", "bonded_sites": ["Sc", "Zr", "Zr"], "nearest_dopant_A": 2.0, "nearest_vacancy_A": 3.0}]}, "tetragonal (P4₂/nmc)": {"search": "PET-MAD relaxed 171 starts, of which 171 kept this phase, and r²SCAN+rVV10 refined 18.", "r²SCAN+rVV10": {"a_b_c_A": [5.144, 5.122, 5.109], "volume_per_cation_site_A3": 33.65, "by_element": {"Gd": {"coordination": 7.9, "bond_A": 2.349, "bader_charge_e": 2.22}, "Zr": {"coordination": 6.8, "bond_A": 2.157, "bader_charge_e": 2.69}, "Sc": {"coordination": 6.2, "bond_A": 2.159, "bader_charge_e": 2.13}, "O": {"coordination": 3.5, "bond_A": 2.168, "bader_charge_e": -1.36}}, "rms_shift_from_the_pure_phase_A": 0.23, "share_of_Hf_and_Zr_with_eight_bonds_of_those_that_vacancies_allow": 0.81}, "r²SCAN": {"a_b_c_A": [5.152, 5.145, 5.126]}, "PBEsol": {"a_b_c_A": [5.124, 5.113, 5.097]}, "LDA": {"a_b_c_A": [5.08, 5.062, 5.053]}, "gap_eV": {"r²SCAN+rVV10": 4.41, "r²SCAN": 4.36, "PBEsol": 3.88, "LDA": 3.88, "HSE06": 5.56}, "last_filled_and_first_empty_levels'_shifts_from_the_polar_phase_eV": {"HSE06": [-0.16, 0.36]}, "lowest_sites_found": [{"what": "anion vacancy", "bonded_sites": ["Zr", "Zr", "Zr", "Zr"], "nearest_dopant_A": 4.0, "nearest_vacancy_A": 5.7}, {"what": "anion vacancy", "bonded_sites": ["Sc", "Zr", "Zr", "Zr"], "nearest_dopant_A": 2.1, "nearest_vacancy_A": 5.7}]}, "non-polar orthorhombic (Pbcn)": {"search": "PET-MAD relaxed 387 starts, of which 0 kept this phase, and r²SCAN+rVV10 refined 2.", "not_found": "In r²SCAN+rVV10 it relaxed to a structure nearer to the tetragonal phase. It ended 0.27 Å rms from the pure tetragonal phase, with 1 atom over 0.7 Å from its sites, and 20% of the way to the polar phase. That end lies at -15.4 meV per formula unit from the polar phase."}}, "r²SCAN+rVV10_structure_of_the_polar_phase": {"cell_A": [[10.538, 0.0, 0.0], [0.0, 10.157, 0.0], [0.0, 0.0, 10.253]], "fractional_positions": {"Gd": "0.0089 0.0007 0.0089; 0.5075 0.5164 0.5176", "Zr": "0.0112 0.0031 0.5000; 0.9871 0.2456 0.2495; 0.9794 0.2431 0.7501; 0.0203 0.5098 0.9965; 0.0177 0.5072 0.4961; 0.9852 0.7378 0.2458; 0.9853 0.7403 0.7448; 0.2390 0.0079 0.2559; 0.2255 0.0229 0.7668; 0.2639 0.2503 0.0101; 0.2425 0.2414 0.5094; 0.2394 0.5169 0.7456; 0.2707 0.7377 0.9969; 0.2586 0.7362 0.4813; 0.5150 0.0031 0.9963; 0.5147 0.0104 0.5006; 0.4924 0.2356 0.2346; 0.4845 0.2401 0.7546; 0.5177 0.5085 0.9977; 0.4868 0.7409 0.2470; 0.7362 0.0078 0.2488; 0.7320 0.0083 0.7468; 0.7679 0.2444 0.0018; 0.7649 0.2409 0.4959; 0.7314 0.5087 0.2508; 0.7397 0.5061 0.7519; 0.7695 0.7367 0.9957; 0.7648 0.7405 0.4974", "Sc": "0.2342 0.5086 0.2425; 0.5064 0.7425 0.7622", "O": "0.1425 0.1443 0.1356; 0.1086 0.1403 0.3811; 0.1239 0.1419 0.6307; 0.1196 0.1496 0.8746; 0.0738 0.4036 0.1653; 0.1871 0.4048 0.4184; 0.0810 0.3996 0.6680; 0.1876 0.4098 0.9176; 0.1332 0.6467 0.1174; 0.1147 0.6413 0.3695; 0.1361 0.6387 0.6157; 0.1221 0.6421 0.8658; 0.0779 0.9057 0.2003; 0.1896 0.9171 0.4377; 0.0888 0.8977 0.6731; 0.1864 0.9001 0.9193; 0.3887 0.1018 0.1291; 0.3682 0.1498 0.3833; 0.3720 0.1014 0.6331; 0.3630 0.1132 0.8836; 0.3284 0.3443 0.1786; 0.3422 0.3673 0.6398; 0.4337 0.3406 0.9277; 0.3902 0.6115 0.1202; 0.3628 0.6094 0.3692; 0.3737 0.6650 0.6320; 0.3740 0.6019 0.8727; 0.3214 0.8451 0.1709; 0.4237 0.8568 0.4166; 0.4270 0.8480 0.9127; 0.6347 0.1422 0.1210; 0.6130 0.1410 0.3706; 0.6307 0.1485 0.6228; 0.6117 0.1397 0.8734; 0.5684 0.4078 0.1759; 0.6661 0.3959 0.4207; 0.5742 0.4066 0.7011; 0.6879 0.4091 0.9343; 0.6369 0.6427 0.1266; 0.6195 0.6524 0.3749; 0.6435 0.6428 0.6308; 0.6252 0.6406 0.8799; 0.5732 0.9055 0.1713; 0.6822 0.9103 0.4274; 0.5612 0.9116 0.6713; 0.6799 0.9032 0.9197; 0.8790 0.1173 0.1345; 0.8633 0.1045 0.3784; 0.8827 0.1038 0.6260; 0.8570 0.1125 0.8715; 0.8204 0.3474 0.1791; 0.9310 0.3423 0.4258; 0.8224 0.3433 0.6705; 0.9360 0.3407 0.9259; 0.8850 0.6061 0.1220; 0.8657 0.6036 0.3736; 0.8890 0.6050 0.6221; 0.8726 0.5979 0.8726; 0.8279 0.8496 0.1662; 0.9339 0.8372 0.4263; 0.8225 0.8456 0.6711; 0.9276 0.8280 0.9141"}}, "notes_on_the_results": {"doubts": ["Of two searches for the stress-free polar phase, before any neutral vacancy was added, the less distorted cell was kept, which lay 15% of the way to another phase or variant. The other, at 40%, was 6 meV per formula unit lower in r²SCAN+rVV10.", "Of the Hf and Zr that could have eight bonds in the tetragonal cell, fewer keep them in r²SCAN (57%) than in r²SCAN+rVV10 (81%). So that cell has distorted there, and part of the difference between the functionals is one of structure."]}, "run_times": ["one phase's search with PET-MAD, and its r²SCAN+rVV10 relaxations in our DFT code, 20 runs (94 atoms): 635 to 4,073 s each on 8 vCPUs (AMD EPYC, Intel Xeon).", "tighter r²SCAN+rVV10 relaxations of the phases in our DFT code, 12 runs (94 atoms): 65 to 166 s each on 8 vCPUs (AMD EPYC, Intel Xeon).", "r²SCAN+rVV10 single points in our DFT code, with a search for lower electronic states and Bader charges (94 atoms): 1,274 s on 8 vCPUs (AMD EPYC).", "the phases, bands and saddle relaxed again in r²SCAN, in our DFT code, with steps from PET-MAD (94 atoms): 2,159 s on 8 vCPUs (Intel Xeon).", "tighter r²SCAN relaxations of the phases in our DFT code (94 atoms): 191 s on 8 vCPUs (AMD EPYC).", "r²SCAN single points in our DFT code, with a search for lower electronic states (94 atoms): 379 s on 8 vCPUs (AMD EPYC).", "the phases, bands and saddle relaxed again in PBEsol, in our DFT code, with steps from PET-MAD (94 atoms): 714 s on 8 vCPUs (AMD EPYC).", "tighter PBEsol relaxations of the phases in our DFT code (94 atoms): 187 s on 8 vCPUs (Intel Xeon).", "PBEsol single points in our DFT code, with a search for lower electronic states (94 atoms): 604 s on 8 vCPUs (Intel Xeon).", "the phases, bands and saddle relaxed again in LDA, in our DFT code, with steps from PET-MAD (94 atoms): 1,121 s on 8 vCPUs (Intel Xeon).", "tighter LDA relaxations of the phases in our DFT code (94 atoms): 183 s on 8 vCPUs (Intel Xeon).", "LDA single points in our DFT code, with a search for lower electronic states (94 atoms): 541 s on 8 vCPUs (Intel Xeon).", "HSE06 single points in our DFT code, with a search for lower electronic states (94 atoms): 5,232 s on 16 vCPUs (Intel Xeon).", "r²SCAN+rVV10 single points in our DFT code, with a search for lower electronic states, 2 runs (94 atoms): 219 to 478 s each on 8 vCPUs (AMD EPYC, Intel Xeon)."]}